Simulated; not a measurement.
{"film": "Rh", "face": "Rh(111)", "precursor": "Rh(EtCp)(chd)", "co_reactants": ["O2"], "abbreviations": {"EtCpH": "1-ethylcyclopentadiene, C7H10", "EtCp": "ethylcyclopentadienyl, C7H9", "chd": "1,3-cyclohexadiene, C6H8", "C6H6": "benzene, C6H6"}, "about": "A calculated cycle of thermal atomic layer deposition (ALD), in growth on one face of the film itself, so it says nothing of nucleation on another material. Its values are calculated, and use a measurement only where they say so. The precursor and the process may never have been tried, and volatility wasn't calculated. * marks an adsorbed species, (g) a gas and (s) a solid. Formulas show which atoms are joined, and no multiple bonds.", "caveat": "In rev-vdW-DF2's tests of this slab with Cl, CO and an adatom, a finer k-mesh than the energies' moved an energy of adsorption by up to 0.01 eV (0.6%), a wider cell (where the site was the same) by 0.04 eV (2.1%), and more held layers by 0.06 eV (3.0%), where the percentages are of those energies' mean size. The clean slab has no moment in rev-vdW-DF2, but r²SCAN+rVV10 has a magnetic state that is 3 meV an atom lower, which isn't used.", "series": ["Thermal ALD on Rh(111) with O2, in which the metal's precursor changes", "Thermal ALD on Rh(111) from Rh(EtCp)(chd), in which the co-reactant changes", "Thermal ALD from Rh(EtCp)(chd) and O2, in which the film or its face changes"], "conditions": "Rh(EtCp)(chd) at 10 Pa for 2 s, then O2 at 100 Pa for 10 s, each followed by 5 s in vacuum.", "method": {"slab": "The slab was cut from the crystal at rev-vdW-DF2's lattice (a = 3.811 Å), and is 6.6 Å thick, with its lowest 50% of atoms held.", "dft": "Plane-wave PAW DFT in our DFT code. Each adsorbed fragment and each step was calculated alone on a slab about 11 to 14 Å wide. Learned potentials proposed poses and paths, and rev-vdW-DF2 gave the structures and the adsorbates' harmonic vibrations. r²SCAN+rVV10, optB88-vdW and RPBE are single points on those. optB88-vdW is close kin to rev-vdW-DF2, so their agreement shows little. RPBE has no dispersion, and can leave a molecule unbound on those structures, which acts as a false barrier to its landing, so its kinetics means little for bulky precursors.", "network": "The steps were listed by rule: the loss of each ligand, the scissions of small fragments, chosen transfers of H and of ligands, and the ways to volatile products. A step outside that list may be faster. A metal complex or silane that any of our cycles doses is taken only in the pose in which it lands, even where a step makes it on the face. Some have a form that is lower by 0.2 to about 2 eV, so such a step can be far too slow. A larger ligand breaks down only by the one or two routes that a rough search with the learned potential PET-MAD found easiest, and takes H in one order. That choice matters: for one Ru precursor, adding other cycles' carbon fragments cut the growth 7 to 600 times, and the precursor's own deposition thousands of times.", "rates": "Harmonic transition-state theory, on the adsorbates' own modes less a saddle's lowest, with those under 50 cm⁻¹ raised to that, and ideal gases with their full entropy. There's no tunnelling, and equivalent paths count once. Diffusion and a molecule's landing in its adsorbed state are assumed to have no barrier. An atom joins or leaves a solid, with no barrier, as a bare adatom. On a flat face a lone one usually lies well above the solid, so the last ligand may leave more easily at a real step or island. A metal atom can also do so with one of the face's O, as at a kink, and in a further run with one halogen. Either can give etching, which may or may not be real. Where DFT's layers of a compound film's own elements, or of Al or Zn, gather into islands, atoms also pass straight between those and the solids, which can speed etching as well as growth, though a step's values are a lone adatom's. Other atoms first have to leave theirs.", "simulation": "Our own mean-field rate equations, with 15 sites a nm² and nothing fitted to measurements, ran from the clean face for up to 100 cycles. Residues can go on building up for thousands, so even a growth that isn't marked as still changing may later fall, or stop. By-products never return, one with a metal, Si or B but no C or H leaves no faster than its vapour pressure in that functional allows (where it isn't also a reactant, and the calculated solids and 100 Pa of O2 can make it up; RPBE's is often many powers of ten above the others', and can give false etching), and the face keeps its structure. In a cycle, residues stay on top and block the face, and a solid that their chemical potentials favour is only noted. The precursor was also run by itself, on the steps that all its cycles on this face share, and once more with its metal's carbides, nitrides, oxides and phosphides free to grow and one atomic layer of the film within reach. Any carbon of its own can also become graphite, with no barrier, in a third such run, and in no other. In those three its own O, and its N except on a nitride, are crowded as its other fragments are. No other solid has a surface of its own, so the model can miss the growth of an oxide that ends a real window. The cycles ended sooner only where they repeated exactly, or were very slow to integrate. Any others are marked as still changing if their deposit varied by over 5% plus 0.005 atoms a nm² in the last 30, unless they swing. A swing's mean can depend on the time steps. Bare foreign adatoms that are under 1e-20 a site name no solid, unless the face also holds islands of them, or bare carbon chains.", "crowding": "A fragment's binding weakens as in DFT's layers of it, or of one with the same two or more atoms other than H, and steeply beyond the densest, which a small cell can make too sharp for a large ligand. Any other, and NH3, is raised by the layer's spreading pressure times its van der Waals footprint, and if it's volatile by at most its binding. Any attraction in DFT's layers is left out, unless single atoms gather into islands. A gas with a calculated vapour pressure counts as volatile above 1e-4 Pa, a sharp switch that can itself start or stop the growth. Only this cycle's own layers lend their curves, so another cycle on this face may crowd the same fragment differently. A molecule that may lie on top of the layer takes almost no room, so one that evaporates slowly can pile up past a layer. A metal complex's saddle is raised as its reactants are, and any other by the mean of its two sides. There are no hydrogen bonds between unlike species, so NH3 and H2O are hindered too much. In 5678 of our rev-vdW-DF2 calculations of a fragment or a saddle in a layer of another, made after this rule was chosen, the mean rise was 0.52 eV, and 0.80 eV by this rule, whose mean error was 0.50 eV (77% of the rises' mean size). 40% of those layers were of O, CO, Cl or F, and 75% on pure metals. A full layer can jam, since a step's products need their whole size in it, which can give a false lack of growth. Growth can be very sensitive to those sizes: making one residue 7% smaller cut one cycle's a hundredfold, and giving fragments that differ only in H their own sizes, in place of one, moved some onsets by over 200 K, in several functionals alike. The model also assumes that H crowds only H, that bare metal atoms crowd only each other, that a co-reactant's own O, N, halogen, Si, B, Al or Zn species crowd only each other (but for O beside a halide or oxide precursor), and that all the rest crowd each other. In DFT's layers those groups do crowd each other. The assumption stands in for a real layer's defects and for reactions on top of it, so the groups' amounts can add up to more than a real face holds. One further run has a single group. Where a layer was calculated in two cells, and its lone fragment binds more strongly in the wider one than in the narrower, that gain is left out, as is any smaller repulsion."}, "checks_against_measurements": ["This model missed our pass mark against published processes (70% of each outcome right, and temperatures within 50 K, better than guessing their median and 75% in order). So did an earlier version, whose cases guided its changes. It ran at its own doses, on flat faces, and is fitted to no case, but wasn't built blind to any. Growth counted, self-limited or not, at any temperature that the paper tried, unless one foreign solid stayed favoured. The figures are rev-vdW-DF2's. Its new cases are too few for a pass. Of 6 processes that grew the metal, it grew it in 3, but all of those are just old cases with one more dose. In 6 that grew an oxide or a nitride, it grew no metal, but nothing else either. For 7 precursors, its temperatures of decomposition were a mean 219 K from the published ones (42% of the absolute temperature; +162 K with its sign), or 120 K (23%; +40 K) if their carbon can become graphite, against 85 K for guessing their median. Many of the published ones are only upper bounds, and one is disputed. On the old cases, which are no test of the changes, it grew the metal in 19 of the 24 that did (RPBE in 4, and rev-vdW-DF2 in 2 if every adsorbate crowds every other), and wrongly in 3 of the 11 that didn't. It was off by 78 K (16%; +58 K) in 18 lowest reported temperatures of growth, against 47 K for guessing, and by 267 K (50%; +255 K) in 8 of decomposition, or 126 K (24%; +37 K) with graphite, against 86 K. Temperatures outside 50 to 650 °C count as those ends, and without graphite 9 of the 15 precursors didn't decompose below 650 °C. Most of the processes that grew the metal burn the ligands of Ru, Rh or Ir, and none confirms the model's growth from a chloride, or of a silicide or an aluminide.", "Against the tabulated enthalpies of 26 whole reactions of 12 precursors (halides, carbonyls and RuO₄), for each molecule of precursor, the mean absolute error was 1.57 eV (47% of the mean size) in rev-vdW-DF2, 1.59 (47%) in r²SCAN+rVV10, 1.94 (57%) in optB88-vdW and 1.76 (52%) in RPBE. Every one was too far uphill in every method, so the methods' spread doesn't show this error. VASP repeated three of them in all but RPBE, and was a further 0.05 to 0.36 eV uphill (2% to 13% of the error). In rev-vdW-DF2, 93 differences between them of over 0.3 eV (5.1 on average) were 15% off, and 95% had the right sign. So rev-vdW-DF2 missed our pass mark (0.5 eV and 15%). For 3 that burn two precursors' ligands, the mean absolute error was 5.53 eV (8.9% of the mean size) in rev-vdW-DF2, 4.46 (7.1%) in r²SCAN+rVV10, 5.67 (9.1%) in optB88-vdW and 4.88 (7.8%) in RPBE. So rev-vdW-DF2 missed our pass mark (the same).", "Against 15 barriers of small molecules on Ru, Rh, Ir and NiAl, derived from measurements (three are those of functionals that match molecular beams, one of them RPBE), the mean absolute error was 0.41 eV (46% of the mean size) in rev-vdW-DF2, 0.50 (55%) in r²SCAN+rVV10, 0.35 (39%) in optB88-vdW and 0.16 (18%) in RPBE. On average rev-vdW-DF2 put the 7 from the gas 0.56 eV (77%) too low, the 5 splittings on the surface 0.29 eV (31%) too low and the 3 recombinations 0.28 eV (22%) too high. In rev-vdW-DF2, 29 differences between them of over 0.2 eV (0.87 on average) were 58% off, and 86% had the right sign. So rev-vdW-DF2 missed our pass mark (0.2 eV and 25%, with differences under 50% off and 85% right in sign). RPBE met it. Trends between faces are barely tested. No measured case had a halogen, a precursor or a large ligand, or was on Mo or a silicide.", "Against 9 binding energies of H, O and small molecules on Ru, Rh and Ir, derived from measurements, the mean absolute error was 0.33 eV (29% of the mean size) in rev-vdW-DF2, 0.49 (43%) in r²SCAN+rVV10, 0.33 (29%) in optB88-vdW and 0.29 (25%) in RPBE. In rev-vdW-DF2, all of them were too strong. RPBE's error is mostly that of NH₃ and two alkanes, which it binds too weakly or not at all. In rev-vdW-DF2, 7 differences between them of over 0.2 eV (0.61 on average) were 25% off, and 100% had the right sign. So rev-vdW-DF2 missed our pass mark (0.2 eV and 25%, with differences under 50% off and 85% right in sign). Trends between faces are barely tested. No measured case had a halogen, a precursor or a large ligand, or was on Mo or a compound."], "this_network": {"fragments": 123, "steps": {"with a saddle": 210, "with an estimated top": 5, "left out for want of a value": 1}, "layers": 12, "left_out": ["CH2* + O* → CH* + OH*"]}, "how_steps_are_given": "Each functional's list is the reaction energy and the barrier (electronic, in eV), and log10 of the rate constant per second at 200, 300 and 400 °C. All are for the bare face, and count from reactants that lie apart, so crowding changes them. A rate is the constant times each reactant's coverage, and a landing's is for one site at its dose's pressure. The bonds and the prefactor are rev-vdW-DF2's, and the prefactor goes with the electronic barrier at 300 °C. The lists of fastest steps rank only scissions, chosen transfers and desorption, and not additions or most other reverse steps, which may be faster.", "cycle": {"simulation": "rev-vdW-DF2's at 300 °C", "outcome": "self-limited growth", "its last cycle's balance for each Rh atom, to two figures, without traces but with side reactions, which an endless supply of gas can make huge": "Rh(EtCp)(chd)(g) + 11 O2(g) → Rh(s) + 0.69 C6H6(g) + 8.6 CO2(g) + 0.21 CO(g) + 2.7 H2(g) + 3.7 H2O(g)", "route": "One closed route along that cycle's net flows, for one unit of Rh. Others run beside it, so its net reaction needn't be the balance.", "net": {"reaction": "Rh(EtCp)(chd)(g) + 39/4 O2(g) → Rh(s) + C6H6(g) + 7 CO2(g) + 11/2 H2O(g)", "electronic energy, and free energy at 200, 300 and 400 °C with each gas at 1 bar, in eV": {"rev-vdW-DF2": [-40.76, -42.31, -42.67, -43.04], "r²SCAN+rVV10": [-40.3, -41.84, -42.21, -42.57], "optB88-vdW": [-40.84, -42.39, -42.76, -43.12], "RPBE": [-40.36, -41.91, -42.27, -42.64]}, "agreement": "The functionals agree on the sign at 300 °C, where they differ by up to 0.55 eV, or 1% of its mean size.", "by_other_methods": {"about": "Enthalpy at 298 K, partly from measurement. The gases and the solid's free atoms are in each method, in Gaussians, with rev-vdW-DF2's vibrations. The atoms condense by their elements' measured enthalpies of sublimation (CRC Handbook, 2000), and a compound forms from its elements in rev-vdW-DF2. It has no spin–orbit coupling, whose lowering of a heavy atom would put deposition further downhill. No rate or simulation uses it. Against the tabulated enthalpies of 12 reductions of gaseous halides and oxides by H₂, the mean absolute error was 0.46 eV (20% of the mean size) in ωB97M-V, 0.55 (23%) in ωB97M(2) and 0.35 (15%) in CCSD(T). So ωB97M-V missed our pass mark (0.5 eV and 15%). On the 26 reactions by which the slabs' methods were checked, the mean absolute error was 0.72 eV (21% of the mean size) in ωB97M-V, 0.85 (25%) in ωB97M(2) and 0.32 (9.4%) in CCSD(T). On the 3 that burn ligands, the mean absolute error was 1.68 eV (2.7% of the mean size) in ωB97M-V, 1.68 (2.7%) in ωB97M(2) and 0.32 (2.1%) in CCSD(T) (on the 1 that gave a value). No scored case had Rh or Ir.", "enthalpy_at_25_°C_eV": {"CCSD(T)": -43.1, "ωB97M-V": -42.82, "ωB97M(2)": -42.26}}}, "doses": [{"dose": "Rh(EtCp)(chd)", "sum": "Rh(EtCp)(chd)(g) + 7/2 O* → Rh(s) + C6H6(g) + CCHCHCHCCHC* + 7/2 H2O(g)", "steps": [{"step": "Rh(EtCp)(chd)(g) → Rh(EtCp)(chd)*", "rev-vdW-DF2": [-1.5, 0.0, 3.7, 3.6, 3.6], "r²SCAN+rVV10": [-1.91, 0.0, 3.7, 3.6, 3.6], "optB88-vdW": [-1.52, 0.0, 3.7, 3.6, 3.6], "RPBE": [0.54, 0.54, -6.9, -5.8, -5.0]}, {"step": "Rh(EtCp)(chd)* → Rh(cyclo[C(CHCH3)CHCHCHCH])(chd)* + H*", "rev-vdW-DF2": [-2.14, 0.36, 10.4, 10.8, 11.2], "r²SCAN+rVV10": [-2.43, 0.32, 10.8, 11.2, 11.5], "optB88-vdW": [-2.07, 0.45, 9.4, 10.1, 10.5], "RPBE": [-0.86, 0.55, 8.3, 9.1, 9.7], "bonds_at_the_saddle": "C–H 1.43 Å", "log10_prefactor": 14.0}, {"step": "Rh(cyclo[C(CHCH3)CHCHCHCH])(chd)* → Rh(chd)* + cyclo[C(CHCH3)CHCHCHCH]*", "rev-vdW-DF2": [-0.38, 6.9, 8.1, 8.9], "r²SCAN+rVV10": [-0.34, 0.6, 6.9, 8.1, 8.9], "optB88-vdW": [-0.37, 0.62, 6.8, 8.0, 8.8], "RPBE": [-1.04, 0.57, 7.3, 8.4, 9.1], "bonds_at_the_saddle": "Rh–C 3.06 Å", "log10_prefactor": 13.4}, {"step": "Rh(chd)* → Rh(cyclo[CH2CHCHCHCHCH])* + H*", "rev-vdW-DF2": [-0.45, 0.58, 6.8, 7.7, 8.3], "r²SCAN+rVV10": [-0.64, 0.51, 7.5, 8.3, 8.8], "optB88-vdW": [-0.33, 0.63, 6.2, 7.2, 7.9], "RPBE": [0.3, 1.04, 1.8, 3.5, 4.8], "bonds_at_the_saddle": "C–H 1.18 Å", "log10_prefactor": 12.7}, {"step": "Rh(cyclo[CH2CHCHCHCHCH])* → Rh* + cyclo[CH2CHCHCHCHCH]*", "note": "Its top is the highest of several saddles.", "rev-vdW-DF2": [-0.04, 0.8, 4.4, 5.8, 6.9], "r²SCAN+rVV10": [-0.05, 0.88, 3.5, 5.1, 6.2], "optB88-vdW": [-0.01, 0.79, 4.4, 5.9, 6.9], "RPBE": [0.1, 0.73, 5.1, 6.4, 7.3], "bonds_at_the_saddle": "Rh–C 2.10 Å", "log10_prefactor": 12.8}, {"step": "cyclo[C(CHCH3)CHCHCHCH]* → cyclo[C(CHCH2)CHCHCHCH]* + H*", "rev-vdW-DF2": [-0.15, 0.6, 7.4, 8.3, 9.0], "r²SCAN+rVV10": [-0.24, 0.57, 7.7, 8.6, 9.2], "optB88-vdW": [-0.04, 0.71, 6.2, 7.4, 8.2], "RPBE": [0.04, 0.75, 5.9, 7.1, 7.9], "bonds_at_the_saddle": "C–H 1.34 Å", "log10_prefactor": 13.6}, {"step": "cyclo[C(CHCH2)CHCHCHCH]* → cyclo[C(CHCH)CHCHCHCH]* + H*", "rev-vdW-DF2": [0.0, 0.54, 8.7, 9.5, 10.0], "r²SCAN+rVV10": [-0.07, 0.51, 9.0, 9.7, 10.2], "optB88-vdW": [0.11, 0.64, 7.6, 8.5, 9.2], "RPBE": [0.12, 0.66, 7.4, 8.4, 9.1], "bonds_at_the_saddle": "C–H 1.61 Å", "log10_prefactor": 14.2}, {"step": "cyclo[C(CHCH)CHCHCHCH]* → cyclo[C(CHC)CHCHCHCH]* + H*", "rev-vdW-DF2": [0.0, 0.55, 8.5, 9.3, 9.9], "r²SCAN+rVV10": [-0.05, 0.56, 8.4, 9.3, 9.9], "optB88-vdW": [0.05, 0.62, 7.8, 8.8, 9.4], "RPBE": [0.02, 0.59, 8.0, 9.0, 9.6], "bonds_at_the_saddle": "C–H 1.59 Å", "log10_prefactor": 14.2}, {"step": "cyclo[C(CHC)CHCHCHCH]* → CHCHCHCHCCHC*", "rev-vdW-DF2": [0.27, 1.13, 1.5, 3.5, 4.9], "r²SCAN+rVV10": [0.23, 1.18, 0.9, 3.1, 4.5], "optB88-vdW": [0.34, 1.2, 0.8, 2.9, 4.4], "RPBE": [0.34, 1.2, 0.7, 2.9, 4.4], "bonds_at_the_saddle": "C–C 1.96 Å", "log10_prefactor": 13.5}, {"step": "cyclo[CH2CHCHCHCHCH]* → C6H6* + H*", "rev-vdW-DF2": [-0.6, 0.34, 10.4, 10.8, 11.2], "r²SCAN+rVV10": [-0.66, 0.33, 10.4, 10.9, 11.2], "optB88-vdW": [-0.53, 0.43, 9.5, 10.1, 10.5], "RPBE": [-0.47, 0.44, 9.3, 10.0, 10.4], "bonds_at_the_saddle": "C–H 1.51 Å", "log10_prefactor": 13.8}, {"step": "CHCHCHCHCCHC* → CCHCHCHCCHC* + H*", "rev-vdW-DF2": [-0.17, 0.43, 9.6, 10.3, 10.7], "r²SCAN+rVV10": [-0.29, 0.35, 10.4, 10.9, 11.3], "optB88-vdW": [-0.1, 0.51, 8.8, 9.6, 10.2], "RPBE": [-0.12, 0.49, 9.0, 9.7, 10.3], "bonds_at_the_saddle": "C–H 1.55 Å", "log10_prefactor": 14.0}, {"step": "C6H6* → C6H6(g)", "rev-vdW-DF2": [2.39, 2.39, -7.8, -3.4, -0.4], "r²SCAN+rVV10": [2.81, 2.81, -12.3, -7.1, -3.5], "optB88-vdW": [2.21, 2.21, -5.9, -1.8, 1.0], "RPBE": [11.1, 12.2, 13.0], "log10_prefactor": 17.6}, {"step": "Rh* → Rh(s)", "reaction_energy_eV": {"rev-vdW-DF2": -1.55, "r²SCAN+rVV10": -1.62, "optB88-vdW": -1.47, "RPBE": -1.36}}, {"step": "H* + O* → OH*", "times": "7", "rev-vdW-DF2": [0.29, 1.29, 0.6, 2.9, 4.5], "r²SCAN+rVV10": [0.29, 1.4, -0.6, 1.9, 3.7], "optB88-vdW": [0.25, 1.3, 0.4, 2.8, 4.4], "RPBE": [0.3, 1.27, 0.8, 3.1, 4.7], "bonds_at_the_saddle": "O–H 1.36 Å", "log10_prefactor": 14.2}, {"step": "2 OH* → H2O* + O*", "times": "7/2", "rev-vdW-DF2": [-0.26, 0.11, 12.1, 12.2, 12.2], "r²SCAN+rVV10": [-0.11, 0.26, 10.5, 10.9, 11.1], "optB88-vdW": [-0.26, 0.11, 12.1, 12.2, 12.2], "RPBE": [-0.53, 0.0, 13.0, 13.1, 13.1], "bonds_at_the_saddle": "O–H 1.32 Å, H–O 1.14 Å", "log10_prefactor": 13.2}, {"step": "H2O* → H2O(g)", "times": "7/2", "rev-vdW-DF2": [0.5, 0.5, 10.1, 10.8, 11.3], "r²SCAN+rVV10": [0.64, 0.64, 8.6, 9.6, 10.2], "optB88-vdW": [0.51, 0.51, 10.0, 10.7, 11.2], "RPBE": [0.08, 0.08, 13.0, 13.1, 13.1], "log10_prefactor": 15.2}]}, {"dose": "O2", "sum": "CCHCHCHCCHC* + 39/4 O2(g) → 7 CO2(g) + 2 H2O(g) + 7/2 O*", "steps": [{"step": "O2(g) → O2*", "times": "39/4", "rev-vdW-DF2": [-1.7, 0.0, 5.2, 5.1, 5.1], "r²SCAN+rVV10": [-1.71, 0.0, 5.2, 5.1, 5.1], "optB88-vdW": [-1.73, 0.0, 5.2, 5.1, 5.1], "RPBE": [-0.92, 0.0, 5.2, 5.1, 5.1]}, {"step": "O2* → 2 O*", "times": "39/4", "rev-vdW-DF2": [-2.72, 0.09, 12.3, 12.4, 12.5], "r²SCAN+rVV10": [-2.93, 0.15, 11.6, 11.9, 12.0], "optB88-vdW": [-2.72, 0.08, 12.4, 12.5, 12.6], "RPBE": [-2.58, 0.11, 12.0, 12.2, 12.3], "bonds_at_the_saddle": "O–O 1.65 Å", "log10_prefactor": 13.2}, {"step": "CCHCHCHCCHC* + O* → CCHCCHCHCHCO*", "rev-vdW-DF2": [0.11, 1.67, -4.5, -1.4, 0.7], "r²SCAN+rVV10": [0.18, 1.84, -6.3, -2.9, -0.5], "optB88-vdW": [0.1, 1.68, -4.6, -1.5, 0.7], "RPBE": [0.03, 1.68, -4.6, -1.5, 0.7], "bonds_at_the_saddle": "C–O 1.91 Å", "log10_prefactor": 13.3}, {"step": "CCHCCHCHCHCO* → CHCHCHCCHC* + CO*", "rev-vdW-DF2": [-0.47, 0.75, 6.4, 7.8, 8.7], "r²SCAN+rVV10": [-0.46, 0.83, 5.6, 7.0, 8.1], "optB88-vdW": [-0.41, 0.74, 6.6, 7.9, 8.8], "RPBE": [-0.6, 0.54, 8.6, 9.6, 10.2], "bonds_at_the_saddle": "C–C 1.81 Å", "log10_prefactor": 14.3}, {"step": "CHCHCHCCHC* → CCHCHCCHC* + H*", "rev-vdW-DF2": [-0.27, 0.34, 10.7, 11.1, 11.5], "r²SCAN+rVV10": [-0.34, 0.31, 10.9, 11.4, 11.7], "optB88-vdW": [-0.22, 0.39, 10.1, 10.6, 11.0], "RPBE": [-0.24, 0.37, 10.3, 10.8, 11.2], "bonds_at_the_saddle": "C–H 1.56 Å", "log10_prefactor": 14.1}, {"step": "CCHCHCCHC* + O* → CCHCHC(O)CHC*", "rev-vdW-DF2": [0.36, 1.25, 0.0, 2.3, 4.0], "r²SCAN+rVV10": [0.38, 1.45, -2.2, 0.5, 2.4], "optB88-vdW": [0.33, 1.14, 1.1, 3.2, 4.8], "RPBE": [0.3, 1.11, 1.4, 3.5, 4.9], "bonds_at_the_saddle": "C–O 2.02 Å", "log10_prefactor": 13.2}, {"step": "CCHCHC(O)CHC* → CCHCO* + CHCHC*", "rev-vdW-DF2": [0.11, 0.86, 4.7, 6.3, 7.4], "r²SCAN+rVV10": [0.06, 0.98, 3.4, 5.2, 6.5], "optB88-vdW": [0.14, 0.84, 5.0, 6.5, 7.6], "RPBE": [0.04, 0.66, 6.9, 8.1, 8.9], "bonds_at_the_saddle": "C–C 1.93 Å", "log10_prefactor": 13.9}, {"step": "CCHCO* → CHC* + CO*", "rev-vdW-DF2": [0.63, 8.0, 9.1, 9.9], "r²SCAN+rVV10": [-0.65, 0.71, 7.1, 8.4, 9.3], "optB88-vdW": [-0.57, 0.55, 8.8, 9.8, 10.5], "RPBE": [-0.71, 0.41, 10.3, 11.0, 11.6], "bonds_at_the_saddle": "C–C 2.02 Å", "log10_prefactor": 14.7}, {"step": "CHCHC* → CCHC* + H*", "rev-vdW-DF2": [0.23, 0.75, 6.4, 7.6, 8.4], "r²SCAN+rVV10": [0.19, 0.75, 6.4, 7.6, 8.4], "optB88-vdW": [0.32, 0.84, 5.5, 6.8, 7.8], "RPBE": [0.29, 0.81, 5.8, 7.1, 8.0], "bonds_at_the_saddle": "C–H 1.63 Å", "log10_prefactor": 14.2}, {"step": "CCHC* → CHC* + C*", "rev-vdW-DF2": [-0.02, 1.13, 2.1, 4.2, 5.6], "r²SCAN+rVV10": [-0.18, 1.13, 2.2, 4.2, 5.6], "optB88-vdW": [0.04, 1.13, 2.2, 4.2, 5.6], "RPBE": [0.07, 1.18, 1.6, 3.7, 5.2], "bonds_at_the_saddle": "C–C 2.15 Å", "log10_prefactor": 14.1}, {"step": "CHC* → CH* + C*", "times": "2", "rev-vdW-DF2": [-0.45, 0.87, 3.6, 5.2, 6.3], "r²SCAN+rVV10": [-0.57, 0.85, 3.9, 5.4, 6.5], "optB88-vdW": [-0.45, 0.86, 3.7, 5.2, 6.3], "RPBE": [-0.42, 0.87, 3.6, 5.1, 6.3], "bonds_at_the_saddle": "C–C 2.29 Å", "log10_prefactor": 12.8}, {"step": "CH* + O* → HCO*", "times": "2", "rev-vdW-DF2": [0.4, 1.68, -4.6, -1.5, 0.7], "r²SCAN+rVV10": [0.52, 1.84, -6.3, -2.9, -0.4], "optB88-vdW": [0.36, 1.69, -4.6, -1.5, 0.7], "RPBE": [0.28, 1.66, -4.4, -1.3, 0.9], "bonds_at_the_saddle": "C–O 1.81 Å", "log10_prefactor": 13.3}, {"step": "HCO* → CO* + H*", "times": "2", "rev-vdW-DF2": [-1.08, 0.34, 10.3, 10.8, 11.2], "r²SCAN+rVV10": [-1.15, 0.31, 10.7, 11.2, 11.5], "optB88-vdW": [-1.01, 0.39, 9.8, 10.4, 10.9], "RPBE": [-1.15, 0.35, 10.2, 10.8, 11.2], "bonds_at_the_saddle": "C–H 1.19 Å", "log10_prefactor": 13.9}, {"step": "C* + O* → CO*", "times": "3", "rev-vdW-DF2": [-0.96, 1.84, -6.1, -2.7, -0.3], "r²SCAN+rVV10": [-0.79, 2.03, -8.2, -4.4, -1.8], "optB88-vdW": [-1.0, 1.84, -6.1, -2.7, -0.3], "RPBE": [-1.24, 1.8, -5.7, -2.4, 0.0], "bonds_at_the_saddle": "C–O 1.86 Å", "log10_prefactor": 13.5}, {"step": "CO* + O* → CO2*", "times": "7", "rev-vdW-DF2": [0.95, 1.43, -2.1, 0.6, 2.5], "r²SCAN+rVV10": [1.12, 1.54, -3.2, -0.3, 1.7], "optB88-vdW": [0.86, 1.39, -1.6, 1.0, 2.9], "RPBE": [0.38, 1.36, -1.2, 1.3, 3.1], "bonds_at_the_saddle": "O–C 1.78 Å", "log10_prefactor": 13.2}, {"step": "CO2* → CO2(g)", "times": "7", "rev-vdW-DF2": [0.17, 0.17, 12.3, 12.4, 12.5], "r²SCAN+rVV10": [0.27, 0.27, 11.3, 11.6, 11.8], "optB88-vdW": [0.23, 0.23, 11.7, 11.9, 12.1], "RPBE": [-0.11, 0.0, 13.0, 13.1, 13.1], "log10_prefactor": 14.0}, {"step": "H* + O* → OH*", "times": "4", "values": "as above"}, {"step": "2 OH* → H2O* + O*", "times": "2", "values": "as above"}, {"step": "H2O* → H2O(g)", "times": "2", "values": "as above"}]}]}, "competing_reactions": {"fastest_steps_of_each_reactant_and_ligand": {"Rh(EtCp)(chd)*": [{"step": "Rh(EtCp)(chd)* → Rh(cyclo[C(CHCH3)CHCHCHCH])(chd)* + H*", "values": "as above"}, {"step": "Rh(EtCp)(chd)* → Rh(chd)* + (EtCp)*", "note": "Its top isn't a converged saddle, but is held where a learned potential's was.", "rev-vdW-DF2": [-2.06, 0.37, 9.2, 9.7, 10.2], "r²SCAN+rVV10": [-2.21, 0.36, 9.2, 9.8, 10.2], "optB88-vdW": [-2.06, 0.36, 9.2, 9.8, 10.2], "RPBE": [-1.63, 0.64, 6.2, 7.3, 8.1], "log10_prefactor": 13.0}, {"step": "Rh(EtCp)(chd)* → Rh(cyclo[CH2CHCHCHCHCH])(EtCp)* + H*", "rev-vdW-DF2": [-2.26, 0.77, 6.1, 7.3, 8.2], "r²SCAN+rVV10": [-2.59, 0.81, 5.6, 6.9, 7.8], "optB88-vdW": [-2.11, 0.76, 6.1, 7.3, 8.2], "RPBE": [-0.92, 7.7, 8.7, 9.3], "bonds_at_the_saddle": "C–H 1.48 Å", "log10_prefactor": 14.0}, {"step": "Rh(EtCp)(chd)* → Rh(EtCp)(chd)(g)", "rev-vdW-DF2": [1.5, 1.5, 1.8, 4.5, 6.4], "r²SCAN+rVV10": [1.91, 1.91, -2.6, 0.9, 3.3], "optB88-vdW": [1.52, 1.52, 1.6, 4.4, 6.3], "RPBE": [-0.54, 0.0, 13.0, 13.1, 13.1], "log10_prefactor": 17.7}], "O2*": [{"step": "O2* → 2 O*", "values": "as above"}, {"step": "O2* → O2(g)", "rev-vdW-DF2": [1.7, 1.7, -1.0, 2.1, 4.2], "r²SCAN+rVV10": [1.71, 1.71, -1.1, 2.0, 4.1], "optB88-vdW": [1.73, 1.73, -1.3, 1.8, 3.9], "RPBE": [0.92, 0.92, 7.3, 8.9, 10.0], "log10_prefactor": 17.0}], "(EtCp)*": [{"step": "(EtCp)* → cyclo[C(CHCH3)CHCHCHCH]* + H*", "rev-vdW-DF2": [-0.46, 0.34, 10.3, 10.8, 11.2], "r²SCAN+rVV10": [-0.56, 0.31, 10.7, 11.1, 11.4], "optB88-vdW": [-0.39, 0.43, 9.4, 10.1, 10.5], "RPBE": [-0.27, 0.48, 8.9, 9.7, 10.2], "bonds_at_the_saddle": "C–H 1.42 Å", "log10_prefactor": 13.8}, {"step": "(EtCp)* + O* → cyclo[C(CHCH3)CHCHCHCH]* + OH*", "rev-vdW-DF2": [-0.17, 1.08, 2.7, 4.5, 5.8], "r²SCAN+rVV10": [-0.27, 1.16, 1.8, 3.8, 5.2], "optB88-vdW": [-0.14, 1.08, 2.7, 4.5, 5.8], "RPBE": [0.03, 1.02, 3.3, 5.0, 6.2], "bonds_at_the_saddle": "C–H 1.44 Å, H–O 1.14 Å", "log10_prefactor": 14.0}], "chd*": [{"step": "chd* → cyclo[CH2CHCHCHCHCH]* + H*", "rev-vdW-DF2": [-0.62, 0.29, 10.2, 10.7, 11.1], "r²SCAN+rVV10": [-0.73, 0.28, 10.3, 10.8, 11.1], "optB88-vdW": [-0.52, 0.32, 9.9, 10.4, 10.8], "RPBE": [-0.45, 0.31, 10.0, 10.5, 10.9], "bonds_at_the_saddle": "C–H 1.14 Å", "log10_prefactor": 13.3}, {"step": "chd* → chd(g)", "rev-vdW-DF2": [2.4, 2.4, -7.2, -2.7, 0.4], "r²SCAN+rVV10": [2.81, 2.81, -11.5, -6.3, -2.7], "optB88-vdW": [2.3, 2.3, -6.1, -1.9, 1.1], "RPBE": [0.7, 0.7, 11.0, 12.2, 13.1], "log10_prefactor": 18.4}]}, "the_precursor_alone": {"about": "One dose and purge of the precursor on the clean face at 400 °C, in rev-vdW-DF2's simulation.", "gases_given_off_less_taken_up_per_nm2": {"H2(g)": 8.4, "Rh(EtCp)(chd)(g)": -1.6, "C6H6(g)": 0.23, "chd(g)": 0.022}, "left_on_each_nm2": {"CCHCHC(C)CHC*": 2.4, "CCHCHC*": 0.47}, "one_of_its_routes": "Rh(EtCp)(chd)(g) → Rh(s) + C6H6(g) + CCHCHC(C)CHC* + 4 H2(g)", "steps": [{"step": "Rh(EtCp)(chd)(g) → Rh(EtCp)(chd)*", "values": "as above"}, {"step": "Rh(EtCp)(chd)* → Rh(cyclo[C(CHCH3)CHCHCHCH])(chd)* + H*", "values": "as above"}, {"step": "Rh(cyclo[C(CHCH3)CHCHCHCH])(chd)* → Rh(chd)* + cyclo[C(CHCH3)CHCHCHCH]*", "values": "as above"}, {"step": "Rh(chd)* → Rh(cyclo[CH2CHCHCHCHCH])* + H*", "values": "as above"}, {"step": "Rh(cyclo[CH2CHCHCHCHCH])* → Rh* + cyclo[CH2CHCHCHCHCH]*", "values": "as above"}, {"step": "cyclo[C(CHCH3)CHCHCHCH]* → cyclo[C(CHCH2)CHCHCHCH]* + H*", "values": "as above"}, {"step": "cyclo[C(CHCH2)CHCHCHCH]* → cyclo[C(CHCH)CHCHCHCH]* + H*", "values": "as above"}, {"step": "cyclo[C(CHCH)CHCHCHCH]* → cyclo[C(CHC)CHCHCHCH]* + H*", "values": "as above"}, {"step": "cyclo[C(CHC)CHCHCHCH]* → CHCHCHC(CH)CHC*", "rev-vdW-DF2": [0.55, 1.17, 0.9, 3.0, 4.5], "r²SCAN+rVV10": [0.51, 1.19, 0.7, 2.8, 4.3], "optB88-vdW": [0.66, 1.26, -0.1, 2.2, 3.8], "RPBE": [0.67, 1.26, -0.1, 2.2, 3.8], "bonds_at_the_saddle": "C–C 1.99 Å", "log10_prefactor": 13.3}, {"step": "CHCHCHC(CH)CHC* → CCHCHC(CH)CHC* + H*", "rev-vdW-DF2": [-0.14, 0.44, 9.7, 10.4, 10.8], "r²SCAN+rVV10": [-0.21, 0.41, 10.0, 10.6, 11.0], "optB88-vdW": [-0.07, 0.51, 9.0, 9.8, 10.3], "RPBE": [-0.1, 0.49, 9.2, 9.9, 10.5], "bonds_at_the_saddle": "C–H 1.59 Å", "log10_prefactor": 14.2}, {"step": "cyclo[CH2CHCHCHCHCH]* → C6H6* + H*", "values": "as above"}, {"step": "CCHCHC(CH)CHC* → CCHCHC(C)CHC* + H*", "rev-vdW-DF2": [-0.15, 0.42, 10.3, 10.9, 11.3], "r²SCAN+rVV10": [-0.17, 0.44, 10.0, 10.7, 11.1], "optB88-vdW": [-0.15, 0.42, 10.2, 10.8, 11.3], "RPBE": [-0.29, 0.3, 11.5, 11.9, 12.2], "bonds_at_the_saddle": "C–H 1.59 Å", "log10_prefactor": 14.6}, {"step": "C6H6* → C6H6(g)", "values": "as above"}, {"step": "2 H* → H2*, with no saddle by assumption", "times": "4", "note": "Many starts of H2* fell apart as they relaxed on the learned potential PET-MAD, so the simulation lets it split and rejoin with no saddle, beside any path that has one. DFT didn't test that.", "reaction_energy_eV": {"rev-vdW-DF2": 0.57, "r²SCAN+rVV10": 0.62, "optB88-vdW": 0.53, "RPBE": 0.53}}, {"step": "H2* → H2(g)", "times": "4", "rev-vdW-DF2": [0.47, 0.47, 9.4, 10.2, 10.7], "r²SCAN+rVV10": [0.65, 0.65, 7.4, 8.6, 9.3], "optB88-vdW": [0.39, 0.39, 10.3, 10.9, 11.3], "RPBE": [0.22, 0.22, 12.0, 12.3, 12.6], "log10_prefactor": 14.3}, {"step": "Rh* → Rh(s)", "values": "as above"}]}, "by_thermodynamics": {"about": "Each reactant's most favourable overall reaction by itself or with the film, whatever its rate, among the calculated solids and this network's gases, by rev-vdW-DF2's free energy at 300 °C.", "Rh(EtCp)(chd)": {"reaction": "Rh(EtCp)(chd)(g) → Rh(s) + 35/4 C(s) + 17/4 CH4(g)", "electronic energy, and free energy at 200, 300 and 400 °C with each gas at 1 bar, in eV": {"rev-vdW-DF2": [-5.1, -7.24, -7.64, -8.02], "r²SCAN+rVV10": [-5.25, -7.4, -7.79, -8.17], "optB88-vdW": [-5.29, -7.44, -7.83, -8.21], "RPBE": [-4.25, -6.39, -6.79, -7.17]}, "agreement": "The functionals agree on the sign at 300 °C, where they differ by up to 1.04 eV, or 14% of its mean size."}, "O2": {"reaction": "Rh(s) + O2(g) → RhO2(s)", "electronic energy, and free energy at 200, 300 and 400 °C with each gas at 1 bar, in eV": {"rev-vdW-DF2": [-2.83, -1.84, -1.65, -1.45], "r²SCAN+rVV10": [-3.03, -2.04, -1.85, -1.66], "optB88-vdW": [-3.05, -2.07, -1.87, -1.68], "RPBE": [-1.83, -0.85, -0.65, -0.46]}, "agreement": "The functionals agree on the sign at 300 °C, where they differ by up to 1.22 eV, or 81% of its mean size."}}, "decomposition_in_the_gas": {"method": "Single points in Gaussian bases in our DFT code, on PBE0-D3(BJ) structures, for the single steps that a search with the learned potential OrbMol-v2 found likeliest. Saddles have transition-state theory's rates, and bonds that break without one a ceiling, from rejoining at every collision. The rates are for 10 Pa of the vapour in 100 Pa of N2, and are forward ones alone, so less is lost where the products rejoin. Surfaces, chains and routes of several steps aren't counted, and can be far faster. Against 5 measured rates of silanes' and aluminium alkyls' eliminations at high pressure, the rates were off by a mean factor of 18.1 in ωB97M-V, 19.8 in PBE0-D3(BJ) and 86.0 in r²SCAN-D4. As free-energy barriers, in ωB97M-V, 8 differences between them of over 0.2 eV (0.68 on average) were 29% off, and 100% had the right sign. So ωB97M-V missed our pass mark (tenfold, with differences under 50% off and 85% right in sign). No transition metal's rate was checked, nor the slowing at low pressure. These rates aren't in the simulation.", "Rh(EtCp)(chd)": {"fastest_at_400_°C": "Rh(EtCp)(chd) → Rh(EtCp) + chd", "doubts": ["A cyclic diene can pass its hydrogens to the metal and on to another ligand, or lose them as H2, in several steps, which the total lacks.", "Some of these results are doubtful; see the notes after them."], "log10 of a ceiling on the calculated channels' forward rate per second at 200, 300 and 400 °C": {"ωB97M-V": [-13.1, -7.1, -2.9], "PBE0-D3(BJ)": [-15.3, -8.9, -4.4], "r²SCAN-D4": [-17.5, -10.7, -6.0], "ωB97M(2)": [-20.3, -13.0, -7.9], "CCSD(T)": [-18.8, -11.8, -6.9]}, "notes_on_the_results": {"doubts": ["The fastest channel, Rh(EtCp)(chd) → Rh(EtCp) + chd, needs a change of spin, so its real rate may be lower by many powers of ten.", "ωB97M-V's energy of Rh(EtCp)(chd) → Rh(EtCp) + chd is 52 kJ/mol below CCSD(T)'s 373 (both electronic), so the main value is unsure."]}}, "O2": {"fastest_at_400_°C": "O2 → 2 O", "log10 of a ceiling on the calculated channels' forward rate per second at 200, 300 and 400 °C": {"ωB97M-V": [-48.3, -38.7, -32.0], "PBE0-D3(BJ)": [-49.1, -39.4, -32.5], "r²SCAN-D4": [-51.4, -41.2, -34.1], "ωB97M(2)": [-47.9, -38.4, -31.7], "CCSD(T)": [-45.8, -36.6, -30.2]}}}}, "simulated_growth": {"about": "Simulated every 25 °C. Growth is the metal's atoms a nm² in the last cycle, and counts from 0.15. It's unlimited, as in chemical vapour deposition, if it's over 30 or if a dose of the precursor by itself still deposits over a quarter as much after 200 to 1,900 s of it, on the shared steps, which lack any traps or routes that this cycle's add. That deposit may then still be changing, by tenfold or more. What one reactant deposits otherwise is named at about that share, and etching is a net loss of the metal. Such rates assume an endless supply of gas. Self-limited growth needn't be saturated, since the cycle may clear the residues that stop a reactant by itself. A window is where growth is self-limited, the metal's share of the deposit is within 9 at.% of the film's, the precursor doesn't go on depositing with its residues, and no foreign solid is named. One is named only if it's favoured at the end of every dose (in unlimited growth, of the precursor's), among the elements and the incomplete set of compounds, nearly all binary, that were calculated. The face also has to hold over one atom a nm² of each of its foreign elements, even if only in whole ligands, so a solid may be favoured within a window too. Of several, the one that gains most for each of its atoms is named, though another may be more stable. All four functionals put every checked deposition from a halide, a carbonyl or RuO4 too far uphill, by about half of its enthalpy's mean size, so a lack of growth, or etching, may be false even where they agree.", "doubt": "The precursor's carbon has no sink in the model's main runs, so any that stays shuts the face, and limits the growth by assumption. A lack of deposition by the precursor alone, or a window's upper end, is therefore no sign that it's stable. In the other limit, if its carbon can also become graphite with no barrier, which may be too easy, the precursor alone first goes on depositing at 325 °C in rev-vdW-DF2. Only bare C atoms and chains become graphite, so any other fragments can jam the face, and delay that by over 100 K. RhO2 leaves as fast as its vapour pressure in the model allows at 350 to 400 °C in RPBE. That rate is an upper bound, and the pressure can be several powers of ten off, so any etching, onset or end of growth there is unsure. Up to 400 °C the film is etched as RhO2 in only some functionals (375 to 400 °C in RPBE), so that may be their error. At 375 °C that gas's vapour pressure is about 1e-17 Pa in rev-vdW-DF2, 1e-23 Pa in r²SCAN+rVV10, 1e-18 Pa in optB88-vdW and 1e-5 Pa in RPBE. Whether rev-vdW-DF2 has a window rests on which adsorbates are assumed to crowd each other.", "rev-vdW-DF2": {"outcomes": {"50 to 125 °C": "no growth of Rh, with solid C favoured", "150 °C": "self-limited growth, with solid C favoured", "175 to 650 °C": "self-limited growth"}, "°C": [100, 150, 200, 250, 300, 350, 400], "Rh in a cycle": [0, 2.1, 2.7, 2.7, 2.4, 2.1, 2.1], "Rh from the precursor alone, with no sink for its carbon": [0, 0, 0, 0, 0, 0, 0], "Rh from the precursor alone, if its residues can form solids, and its carbon graphite, with no barrier": [0, 0, 0, 0.007, 0, 3.3, 6.0], "C left in broken ligands by its first dose": [18, 18, 19, 19, 19, 19, 19], "at_125_°C_where_the_cycles_give_no_growth": {"left_on_each_nm2": {"O*": 14, "RhO(chd)*": 1.5, "CCHC*": 0.77, "CCHCHC(C)CHC*": 0.66}, "most_limiting_step": "The face is still slowly filling with C, of which the doses remove less than they bring."}}, "r²SCAN+rVV10": {"outcomes": {"50 to 175 °C": "no growth of Rh, with solid C favoured", "200 °C": "self-limited growth, with solid C favoured", "225 to 650 °C": "self-limited growth"}, "°C": [100, 150, 200, 250, 300, 350, 400], "Rh in a cycle": [0, 0, 1.9, 2.9, 2.9, 2.7, 2.3], "Rh from the precursor alone, with no sink for its carbon": [0, 0, 0, 0, 0, 0, 0], "Rh from the precursor alone, if its residues can form solids, and its carbon graphite, with no barrier": [0, 0, 0, 0, 0.017, 3.3, 3.7], "C left in broken ligands by its first dose": [19, 20, 20, 20, 20, 20, 20], "at_175_°C_where_the_cycles_give_no_growth": {"left_on_each_nm2": {"O*": 14, "CHCCH*": 1.3, "CCHC*": 1.1, "CCHCHC(C)CHC*": 0.73}, "most_limiting_step": "Rh(chd)* → Rh(cyclo[CH2CHCHCHCHCH])* + H*, in the dose and purge of O2. Its barrier on the bare face is 0.51 eV. Made ten times faster both ways, it raises the growth a few cycles later from 2.4e-05 to 0.00024, the most of 5 tried that pile up no residue. Over the last 20 of 200 more cycles the mean growth is 0.00022 with that haste, and 2.3e-05 without."}}, "optB88-vdW": {"outcomes": {"50 to 125 °C": "no growth of Rh, with solid C favoured", "150 °C": "no growth of Rh, with solid RhO2 favoured", "175 °C": "self-limited growth, with solid RhO2 favoured", "200 to 650 °C": "self-limited growth"}, "°C": [100, 150, 200, 250, 300, 350, 400], "Rh in a cycle": [0, 0, 2.7, 2.8, 2.8, 2.4, 2.3], "Rh from the precursor alone, with no sink for its carbon": [0, 0, 0, 0, 0, 0, 0], "Rh from the precursor alone, if its residues can form solids, and its carbon graphite, with no barrier": [0, 0, 0, 0, 0, 3.4, 5.8], "C left in broken ligands by its first dose": [18, 18, 18, 18, 18, 18, 18], "at_150_°C_where_the_cycles_give_no_growth": {"left_on_each_nm2": {"O*": 14, "RhO(chd)*": 2.6, "CHCCH*": 0.053}, "most_limiting_step": "The face is still slowly filling with C, of which the doses remove less than they bring."}}, "RPBE": {"outcomes": {"50 to 325 °C": "no growth of Rh, with solid RhO2 favoured", "350 °C": "no growth of Rh", "375 to 650 °C": "etching"}, "°C": [100, 150, 200, 250, 300, 350, 400], "Rh in a cycle": [0, 0, 0, 0, 0, -0.074, -1.5], "Rh from the precursor alone, with no sink for its carbon": [0, 0, 0, 0, 0, 0, 0], "Rh from the precursor alone, if its residues can form solids, and its carbon graphite, with no barrier": [0, 0, 0, 0, 0, 0, 0], "C left in broken ligands by its first dose": [0, 0, 0, 0, 0, 0, 0], "at_350_°C_where_the_cycles_give_no_growth": {"left_on_each_nm2": {"O*": 8.0}}}, "rev-vdW-DF2, if every adsorbate crowds every other": {"50 to 350 °C": "no growth of Rh, with solid C favoured", "375 to 425 °C": "self-limited growth, with solid C favoured", "450 to 650 °C": "self-limited growth"}}, "one_simulated_cycle": {"about": "Cycle 3 of rev-vdW-DF2's simulation at 300 °C, on each nm². Only the largest amounts are given.", "doses": [{"dose": "Rh(EtCp)(chd)", "gases_given_off_less_taken_up": {"H2(g)": 6.0, "H2O(g)": 4.8, "CO2(g)": 2.5, "Rh(EtCp)(chd)(g)": -2.4, "C6H6(g)": 1.6, "CO(g)": 0.5, "chd(g)": 0.0096}, "left_after_its_purge": {"O*": 3.3, "CCHCHCHCCHC*": 0.9, "CCHCHC*": 0.9, "CCHCHC(C)CHC*": 0.86, "CCHC*": 0.36, "CCHCCHC*": 0.14}}, {"dose": "O2", "gases_given_off_less_taken_up": {"O2(g)": -25, "CO2(g)": 18, "H2O(g)": 4.0, "H2(g)": 0.42}, "left_after_its_purge": {"O*": 14}}]}, "simulated_window_up_to_400_°C": {"rev-vdW-DF2": "175 to 400 °C", "r²SCAN+rVV10": "225 to 400 °C", "optB88-vdW": "200 to 400 °C", "RPBE": "none", "agreement": "The functionals disagree on whether there is one.", "rev-vdW-DF2, if every adsorbate crowds every other": "none", "rev-vdW-DF2, if the steps whose tops weren't found have no barrier": "175 to 400 °C", "what the precursor's own deposition leaves of each window if its carbon can also become graphite with no barrier": {"rev-vdW-DF2": "175 to 300 °C", "r²SCAN+rVV10": "225 to 325 °C", "optB88-vdW": "200 to 300 °C"}, "caveat": "Within rev-vdW-DF2's window, a long dose of the precursor by itself favours solid C. It might go on decomposing on that solid, which the model can't show, so a real window may end far lower.", "solids_within_a_cycle": "At 300 °C rev-vdW-DF2 favours solid C after Rh(EtCp)(chd), by 0.72 eV an atom; and RhO2 after O2, by 0.40 eV an atom. The model keeps such atoms on top, for another dose to remove, so a real film may be less pure, or that solid.", "self-limited growth, without the window's other conditions": {"rev-vdW-DF2": "150 to 400 °C", "r²SCAN+rVV10": "200 to 400 °C", "optB88-vdW": "175 to 400 °C", "RPBE": "none"}}}